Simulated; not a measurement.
{"formula": "SrPdF5", "space_group": "C2/c", "property": "band gap", "method": {"name": "HSE06, without phonons or spin–orbit coupling", "program": "dft", "known_error": "In our one test on a magnet of a 4d or 5d metal HSE06's gap was about 2 eV wider than the measured one, and in 44 magnetic insulators of 3d metals it missed by 0.7 eV on average."}, "notes": ["HSE06's band edges were sought on its k-mesh, at points where the ground state's bands lie at or near their edges, and where its own levels pointed to a narrower gap. So a place that symmetry doesn't fix is usually taken from those bands, and is only rough.", "Excitations within a partly filled d shell can absorb light far below this gap.", "Coordinates of k are in the reciprocal axes of the conventional cell.", "The remaining notes are on the crystal's structure and ground state.", "r²SCAN can choose the wrong magnetic order, or give one to a crystal that really has none."], "structure": {"cell": {"a": 9.561, "b": 6.575, "c": 8.405, "beta": 116.18}, "sites": [["Sr", "4e", 0, 0.4534, 0.25], ["Pd", "4a", 0, 0, 0], ["F", "4e", 0, 0.0707, 0.25], ["F", "8f", 0.0079, 0.2987, 0.9771], ["F", "8f", 0.2248, 0.0136, 0.6141]], "relaxed_in": "r²SCAN", "starting_structure": "a calculated one from the Alexandria database"}, "values": {"band_gap_eV": 2.86, "gap_type": "indirect", "valence_top_at": "zone-boundary point k = (0.5, 0.5, −0.5)", "conduction_bottom_at": "zone-boundary point k = (1, 0, 0)", "least_direct_gap_eV": 3.07, "least_direct_gap_at": "near k = (0.77, 0, −0.52)", "sizes_of_the_largest_moments_within_atomic_spheres_μB": {"Pd": 0.58}}, "ground_state": {"method": "r²SCAN", "program": "dft", "energy_above_hull_meV_per_atom": 27, "band_gap_eV": 1.16, "magnetic_order": "antiferromagnetic"}, "run_times": {"this_property": ["HSE06 single point with band energies (14 atoms, 32 k-points, bands at 5 k-points, spin-polarised): 49 s on 16 vCPUs (AMD EPYC)."]}}